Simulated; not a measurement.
{"material": "amorphous SiO₂/largely crystalline HfO₂ with an oxide layer of 50% Ca and 50% Mg", "family": "dipole layers between amorphous silica and largely crystalline hafnia", "design": {"dopant": "Mg", "codopant": "Ca", "share": 50}, "added_cations_1e14_per_cm2": {"Ca": 3.63, "Mg": 3.63}, "method": "Learned potentials made this structure. NEP89 quenched the two films, and PET-MAD relaxed them, and then, with every mass set to 25 u, melted the middle of the stack at 5000 K, held it at 3200 K for 4.5 ps, cooled it to 1400 K in 9 ps and then to 100 K, and relaxed it. r²SCAN at 500 eV (PAW, Γ point, dipole correction) then relaxed it for up to 12 steps, towards 0.12 eV/Å. Atoms tagged 0 stayed where the potentials put them, and those tagged 2 moved as one body. The undoped stacks' and crystalline oxides' values were calculated beforehand in the DFT code, with the same PAW files. A threshold shift is the vacuum step of a blank, which is the same stack with a layer of HfO₂, less this stack's.", "check_against_measurements": "This method missed its check: for six elements, differences between mean shifts were 0.32 V off, where 0.25 was allowed and predicting no change gives 0.44. That supports a large change's direction, and not its size. The other quantities are unchecked. No measured shift was compared for Ca.", "limits": "There is no silicon channel, gate metal or fixed charge, and the layer was put at the interface by hand. The potentials have no explicit long-range electrostatics. PET-MAD's energies favour large dipoles more than r²SCAN's do, so it probably exaggerates differences between layers. The slab's free faces can set its gap. The melt's height is fixed by an assumed volume for each oxide, which the added thickness mostly repeats.", "note": "This is one small glass. Its step scatters from glass to glass by 0.6 to 1.2 V, depending on the layer, so only the mean of many is a prediction. A state's shares are as the DFT code divides it among the atoms, and another division would give other shares.", "zero_of_the_shifts": "The blank only adds HfO₂ to HfO₂, which should shift nothing, yet its vacuum step lies 0.26 ± 0.05 V from that of the stack with no layer, for an unknown cause. So the zero of these shifts is unsure by about that much, and those from the blank were mostly more negative than the measured ones.", "threshold_shift_of_all_cells_V": {"mean": -0.598, "standard_error": 0.076, "cells": 128, "mean_from_the_stack_with_no_layer": -0.333}, "r2SCAN": {"vacuum_step_hafnia_less_silica_eV": -0.838, "slab_gap_eV": 4.322, "highest_filled_state_shares": {"O": 0.93, "Si": 0.04, "Hf": 0.02, "Ca": 0.0, "Mg": 0.01}, "lowest_empty_state_shares": {"O": 0.42, "Si": 0.01, "Hf": 0.57, "Ca": 0.01, "Mg": 0.0}, "threshold_shift_V": -0.823, "largest_force_left_eV_per_angstrom": 0.103, "dopants": {"Ca": {"effective_coordination_number": 4.74, "oxygen_bond_angstrom": 2.368, "share_of_its_oxygens_on_Si": 0.71, "share_of_its_oxygens_on_Hf": 0.5}, "Mg": {"effective_coordination_number": 4.35, "oxygen_bond_angstrom": 2.013, "share_of_its_oxygens_on_Si": 0.38, "share_of_its_oxygens_on_Hf": 0.69}}, "Si_O_Si_bridges": 41, "oxygens_on_one_Si": 14, "O_O_bonds": 0}, "structure_from_the_learned_potentials": {"cell_angstrom": [10.5, 10.5, 28.0], "elements": "O O O O O O Si O O O O Si O Si O O O O O O Si Si O O O Si O O Si Si O O Si O O O Si Si O O O Si O Si O Si O O O O O Si Si Si O O Si Si O Si O Si O Si O O O Si O O O Si O Hf Hf O O Hf O Hf Hf O O Hf O O Hf O O O O O Hf Hf Hf O O O O O O Hf O Hf O O O Hf O Hf O Hf Hf Hf O O Hf O O O O O O Hf O O O O O O O O Hf O O O Hf Hf O O Hf Hf O O O Ca Mg O O O O Ca O Ca O O Mg Mg Mg Ca", "tags": "0111001010010010101010111001010000101100101101000110011100100100110111011222112211222222211111112221222212221112211111212111122211211221212221111111111111111111", "positions_angstrom": [[5.513, 0.102, 5.392], [9.802, 0.541, 9.645], [5.544, 6.203, 12.907], [9.154, 6.637, 9.573], [1.048, 9.253, 6.155], [4.401, 6.578, 8.28], [4.326, 3.526, 9.536], [0.268, 1.223, 5.351], [4.72, 2.262, 10.504], [9.171, 1.807, 7.337], [7.974, 6.078, 5.222], [1.079, 1.59, 12.505], [6.774, 4.021, 6.201], [9.333, 6.546, 7.964], [6.904, 2.221, 11.868], [2.059, 8.61, 8.469], [8.987, 8.943, 10.756], [5.366, 3.629, 8.282], [3.011, 5.439, 12.914], [2.837, 3.448, 8.842], [5.174, 7.712, 9.245], [8.251, 4.642, 6.001], [8.134, 6.879, 11.996], [6.58, 7.421, 10.069], [2.223, 1.17, 13.504], [6.03, 10.327, 8.406], [4.247, 4.987, 6.238], [6.439, 0.356, 9.861], [10.263, 1.562, 8.489], [2.378, 8.304, 10.031], [8.074, 7.434, 7.409], [4.642, 2.486, 5.983], [9.298, 1.867, 5.717], [9.106, 3.44, 5.279], [9.488, 8.443, 15.402], [2.879, 0.58, 5.891], [5.877, 1.239, 11.118], [2.745, 5.434, 11.35], [4.71, 0.629, 7.865], [7.489, 8.835, 5.296], [3.809, 10.03, 17.198], [4.408, 0.924, 6.275], [2.234, 6.841, 10.69], [0.29, 7.346, 15.443], [7.22, 0.104, 7.352], [7.123, 6.184, 13.052], [5.75, 8.758, 8.169], [9.016, 5.047, 7.39], [2.831, 7.26, 6.335], [1.731, 1.925, 10.976], [1.217, 9.236, 10.71], [1.318, 0.357, 6.271], [1.547, 7.996, 7.061], [1.604, 3.173, 9.947], [7.605, 4.625, 13.18], [1.488, 4.495, 10.862], [7.268, 7.373, 5.976], [4.265, 6.544, 6.658], [5.329, 0.089, 12.158], [5.257, 3.793, 6.67], [1.049, 0.831, 7.808], [5.669, 10.41, 13.748], [5.643, 7.14, 6.016], [7.098, 10.354, 5.74], [10.418, 0.41, 12.152], [4.029, 8.468, 10.152], [0.276, 7.023, 7.344], [10.258, 9.993, 10.823], [7.454, 6.807, 14.542], [0.171, 2.986, 9.172], [8.124, 0.929, 5.079], [8.168, 7.545, 10.537], [2.037, 1.962, 18.612], [0.436, 1.902, 22.491], [0.437, 7.156, 22.489], [5.689, 3.055, 22.912], [5.385, 8.946, 14.481], [5.636, 3.543, 17.405], [9.19, 8.306, 22.914], [9.187, 9.741, 21.385], [0.511, 0.681, 18.859], [9.113, 10.004, 19.253], [2.182, 8.304, 22.915], [7.436, 7.158, 22.494], [7.436, 0.652, 20.904], [3.936, 0.652, 20.902], [2.187, 4.49, 21.392], [5.687, 8.306, 22.921], [9.187, 5.864, 22.862], [5.709, 4.756, 19.178], [5.112, 1.214, 14.509], [7.373, 2.36, 17.282], [2.308, 8.657, 17.361], [9.222, 8.744, 17.636], [7.373, 0.849, 18.688], [7.286, 7.824, 17.143], [7.44, 3.378, 21.098], [3.937, 5.903, 20.907], [0.44, 5.895, 20.909], [7.327, 10.352, 14.011], [0.438, 3.369, 21.1], [3.936, 7.154, 22.494], [5.684, 0.614, 22.859], [2.186, 9.739, 21.384], [1.949, 3.17, 15.534], [0.436, 8.619, 21.091], [2.189, 5.862, 22.864], [5.688, 4.495, 21.388], [3.961, 7.464, 17.074], [3.958, 0.865, 18.691], [5.617, 7.279, 19.112], [5.686, 9.743, 21.39], [9.19, 4.493, 21.391], [7.323, 6.28, 18.83], [0.475, 9.868, 17.346], [9.453, 1.941, 18.601], [2.347, 3.576, 17.398], [5.754, 10.056, 19.132], [2.185, 3.051, 22.92], [9.165, 4.768, 19.281], [3.937, 3.377, 21.103], [9.139, 7.285, 19.028], [2.203, 4.778, 19.257], [3.933, 6.184, 18.765], [5.643, 2.027, 18.94], [9.186, 0.612, 22.858], [3.938, 8.626, 21.105], [0.436, 0.645, 20.906], [0.22, 7.228, 17.123], [1.778, 8.056, 15.361], [7.436, 5.904, 20.91], [5.996, 3.776, 15.373], [7.452, 8.705, 15.227], [9.187, 3.054, 22.917], [5.685, 5.864, 22.862], [2.248, 9.971, 19.267], [7.437, 1.908, 22.487], [0.43, 5.998, 18.821], [7.436, 8.626, 21.103], [2.185, 0.609, 22.856], [3.936, 1.904, 22.488], [9.067, 3.605, 17.543], [9.112, 3.506, 15.527], [0.084, 5.98, 14.695], [4.004, 2.247, 17.045], [5.232, 3.926, 13.101], [0.387, 4.007, 14.641], [4.136, 4.773, 10.616], [3.94, 4.82, 17.253], [0.147, 2.858, 12.981], [2.121, 7.275, 18.861], [3.847, 7.088, 14.328], [0.445, 4.488, 17.412], [7.428, 1.874, 15.081], [7.498, 4.995, 17.259], [7.773, 10.218, 16.903], [5.428, 8.68, 17.737], [7.674, 4.9, 15.252], [3.245, 1.682, 15.068], [8.841, 3.333, 11.792]]}, "structure_after_r2SCAN": {"cell_angstrom": [10.5, 10.5, 28.0], "elements": "O O O O O O Si O O O O Si O Si O O O O O O Si Si O O O Si O O Si Si O O Si O O O Si Si O O O Si O Si O Si O O O O O Si Si Si O O Si Si O Si O Si O Si O O O Si O O O Si O Hf Hf O O Hf O Hf Hf O O Hf O O Hf O O O O O Hf Hf Hf O O O O O O Hf O Hf O O O Hf O Hf O Hf Hf Hf O O Hf O O O O O O Hf O O O O O O O O Hf O O O Hf Hf O O Hf Hf O O O Ca Mg O O O O Ca O Ca O O Mg Mg Mg Ca", "tags": "0111001010010010101010111001010000101100101101000110011100100100110111011222112211222222211111112221222212221112211111212111122211211221212221111111111111111111", "positions_angstrom": [[5.513, 0.102, 5.392], [9.781, 0.557, 9.628], [5.453, 6.285, 12.679], [9.143, 6.596, 9.569], [1.048, 9.253, 6.155], [4.401, 6.578, 8.28], [4.319, 3.527, 9.524], [0.268, 1.223, 5.351], [4.743, 2.292, 10.508], [9.171, 1.807, 7.337], [7.974, 6.078, 5.222], [1.042, 1.529, 12.407], [6.774, 4.021, 6.201], [9.333, 6.546, 7.964], [6.886, 2.104, 11.93], [2.059, 8.61, 8.469], [8.965, 8.951, 10.618], [5.366, 3.629, 8.282], [3.005, 5.331, 12.884], [2.837, 3.448, 8.842], [5.166, 7.709, 9.237], [8.251, 4.642, 6.001], [8.097, 7.032, 11.988], [6.577, 7.362, 10.009], [2.174, 1.046, 13.381], [6.03, 10.327, 8.406], [4.247, 4.987, 6.238], [6.455, 0.371, 9.844], [10.263, 1.562, 8.489], [2.379, 8.307, 10.032], [8.074, 7.434, 7.409], [4.642, 2.486, 5.983], [9.298, 1.867, 5.717], [9.106, 3.44, 5.279], [9.452, 8.381, 15.078], [2.879, 0.58, 5.891], [5.843, 1.2, 11.111], [2.732, 5.42, 11.329], [4.71, 0.629, 7.865], [7.489, 8.835, 5.296], [3.734, 9.998, 16.881], [4.408, 0.924, 6.275], [2.253, 6.848, 10.703], [0.253, 7.304, 15.13], [7.22, 0.104, 7.352], [7.02, 6.214, 12.873], [5.75, 8.758, 8.169], [9.016, 5.047, 7.39], [2.831, 7.26, 6.335], [1.727, 1.876, 10.889], [1.197, 9.222, 10.688], [1.318, 0.357, 6.271], [1.547, 7.996, 7.061], [1.594, 3.165, 9.922], [7.494, 4.654, 12.874], [1.486, 4.494, 10.815], [7.268, 7.373, 5.976], [4.265, 6.544, 6.658], [5.183, 0.024, 12.033], [5.257, 3.793, 6.67], [1.049, 0.831, 7.808], [5.584, 10.304, 13.607], [5.643, 7.14, 6.016], [7.098, 10.354, 5.74], [10.364, 0.364, 12.104], [4.029, 8.481, 10.135], [0.276, 7.023, 7.344], [10.235, 9.971, 10.769], [7.319, 6.713, 14.408], [0.162, 3.0, 9.142], [8.124, 0.929, 5.079], [8.155, 7.552, 10.482], [1.979, 1.9, 18.308], [0.386, 1.84, 22.167], [0.387, 7.095, 22.166], [5.639, 2.994, 22.589], [5.329, 8.857, 14.352], [5.594, 3.485, 17.109], [9.14, 8.245, 22.59], [9.137, 9.68, 21.062], [0.458, 0.627, 18.546], [9.071, 9.939, 18.941], [2.131, 8.243, 22.592], [7.386, 7.097, 22.17], [7.386, 0.591, 20.581], [3.886, 0.591, 20.579], [2.136, 4.429, 21.069], [5.637, 8.244, 22.598], [9.137, 5.803, 22.539], [5.654, 4.7, 18.862], [5.069, 1.098, 14.397], [7.317, 2.278, 16.938], [2.246, 8.624, 17.079], [9.19, 8.666, 17.356], [7.329, 0.78, 18.359], [7.275, 7.746, 16.902], [7.39, 3.317, 20.774], [3.886, 5.842, 20.584], [0.39, 5.834, 20.586], [7.247, 10.257, 13.748], [0.388, 3.308, 20.776], [3.886, 7.093, 22.17], [5.634, 0.553, 22.536], [2.135, 9.678, 21.06], [1.903, 3.091, 15.271], [0.386, 8.558, 20.767], [2.139, 5.801, 22.54], [5.638, 4.434, 21.064], [3.904, 7.42, 16.756], [3.918, 0.808, 18.392], [5.556, 7.222, 18.794], [5.636, 9.682, 21.066], [9.14, 4.432, 21.068], [7.273, 6.227, 18.517], [0.427, 9.81, 17.036], [9.397, 1.866, 18.262], [2.304, 3.525, 17.113], [5.699, 9.996, 18.801], [2.134, 2.99, 22.597], [9.116, 4.69, 18.954], [3.887, 3.316, 20.78], [9.114, 7.212, 18.744], [2.154, 4.718, 18.936], [3.881, 6.129, 18.448], [5.616, 1.969, 18.64], [9.135, 0.55, 22.534], [3.887, 8.565, 20.781], [0.386, 0.584, 20.582], [0.156, 7.155, 16.804], [1.732, 8.021, 15.078], [7.385, 5.843, 20.586], [5.927, 3.733, 15.073], [7.434, 8.646, 14.979], [9.137, 2.992, 22.594], [5.635, 5.802, 22.538], [2.196, 9.904, 18.946], [7.387, 1.847, 22.163], [0.374, 5.925, 18.498], [7.386, 8.565, 20.779], [2.135, 0.548, 22.532], [3.885, 1.843, 22.165], [9.009, 3.534, 17.22], [9.046, 3.462, 15.2], [0.064, 5.943, 14.369], [3.958, 2.203, 16.788], [5.116, 3.99, 12.902], [0.361, 3.985, 14.42], [4.13, 4.78, 10.584], [3.893, 4.777, 16.925], [0.129, 2.825, 12.798], [2.063, 7.212, 18.54], [3.822, 7.021, 14.307], [0.387, 4.419, 17.084], [7.348, 1.844, 14.704], [7.442, 4.913, 16.964], [7.735, 10.123, 16.603], [5.379, 8.622, 17.41], [7.606, 4.827, 14.97], [3.215, 1.575, 14.901], [8.787, 3.272, 11.666]]}, "run_times": ["melt and quench of 2 cells with the learned potential PET-MAD, 64 runs (160 atoms): 2,110 to 10,808 s each on 4 vCPUs (AMD EPYC, Intel Xeon).", "r²SCAN relaxation, 128 runs (160 atoms): 82 to 822 s each on 16 vCPUs (AMD EPYC, Intel Xeon).", "HSE06 single point, 4 runs (160 atoms): 378 to 899 s each on 16 vCPUs (AMD EPYC, Intel Xeon)."]}